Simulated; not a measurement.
{"formula": "Sc6Sb5Se", "space_group": "C2/m", "property": "optical response and colour of a metal", "method": {"name": "r²SCAN", "program": "dft", "known_error": "In our tests on 21 metals, its reflectance near 633 nm missed the measured one by 4 percentage points in the median, but by 19 to 28 in copper, TiN and AuAl₂, and in an earlier test by 38 in VN."}, "notes": ["The spectrum is that of independent particles, without local fields or spin–orbit coupling. The free electrons' damping isn't calculated, but taken as 0.1 eV. The transitions between bands are smeared by 0.1 eV, and their lifetimes, which would smooth peaks and dips, are left out.", "A reflectance is a flat surface's at normal incidence, and the colour is that of its mirror reflection in daylight. They and ε are means over polarisations. The film is free-standing and has that mean ε, and the sunlight is AM1.5G. The sphere is far smaller than the wavelength, and a value for a range is a mean over photon energy.", "The lowest plasmon is taken as the first energy at which ε₁ rises through zero with an ε₂ under 2, or under 5 if that zero is sharp. The strongest peak of energy loss can lie far higher. Over 8 eV ε₁ often grazes zero, so the plasmon can be many eV wide, and another zero could have counted. Its energy hasn't been tested against measurement."], "values": {"unscreened_plasma_energy_of_free_electrons_eV": 3.08, "least_unscreened_plasma_energy_over_polarisations_eV": 3.03, "polarisation_of_plasmon_and_onset": "none, as they are those of the mean ε", "lowest_plasmon_eV": 15.99, "interband_onset_eV": null, "reflectance_percent": {"450 nm": 43, "550 nm": 42, "633 nm": 43, "650 nm": 42}, "permittivity_at_633_nm": {"ε1": 9.0, "ε2": 14}, "interband_ε2": {"0.5 eV": 3.7, "0.75 eV": 7.6, "1 eV": 11, "1.25 eV": 11, "1.5 eV": 12, "2 eV": 14, "3 eV": 13, "5 eV": 6.9}, "colour_CIELAB": {"L*": 71, "a*": 1, "b*": 0, "C*": 1}, "sunlight_absorbed_by_an_opaque_piece_percent": 58, "daylight_through_a_10_nm_film_percent": 31, "width_of_hyperbolic_range_eV": 0.0, "absorption_of_a_small_sphere_in_water_um2_per_um3": {"400 to 700 nm": 13, "700 to 1350 nm": 5.3}, "mean_interband_ε2_from_800_to_2500_nm": 9.7}, "structure": {"cell": {"a": 7.132, "b": 12.329, "c": 7.123, "beta": 109.55}, "sites": [["Sc", "4i", 0.2562, 0, 0.7501], ["Sc", "8j", 0.2451, 0.3364, 0.7453], ["Sb", "2a", 0, 0, 0], ["Sb", "4g", 0, 0.3306, 0], ["Sb", "4h", 0, 0.166, 0.5], ["Se", "2d", 0, 0.5, 0.5]], "relaxed_in": "r²SCAN", "starting_structure": "a calculated one from the Alexandria database"}, "ground_state": {"method": "r²SCAN", "program": "dft", "energy_above_hull_meV_per_atom": 3, "magnetic_order": "none"}, "notes_on_the_results": {"notes": ["The free electrons' plasma energy is 3.08 eV (3.1 at 39° from a, 3.1 at 19° from c and 3.0 along b). The mean ε₁ first rises through zero at 0.67 eV, but with an ε₂ of 9.5 that is too damped to count as a plasmon. The lowest zero that is sharp, or has little loss, is the plasmon at 15.99 eV.", "Up to 8 eV, the mean ε₂ of the transitions between bands has a local peak of 14 at 2.1 eV. It is already over 1 at 0.3 eV, the lowest energy that is looked at, so no onset is given. A clear window, in which it stays under 1 just above the plasmon, is looked for only where the plasmon lies under 5 eV.", "Between 0.5 and 5 eV, a small sphere of it in water absorbs with its most prominent peak at 0.63 eV, where its cross-section for each volume is 7.1 μm² per μm³ and ε is −2.7 + 9.4i for the polarisation that absorbs most. By 5 eV that cross-section has risen further, to 64. The sphere's plasmon needs ε₁ near −3.5 and a small ε₂.", "From 5.01 eV to 5.87 eV, ε₁ is negative for one polarisation and positive for another, and that is the widest of several such stretches. But to count as hyperbolic it has to be larger in size than ε₂ in both, and no such range is 0.05 eV wide. Within that stretch it comes nearest at 5.10 eV, where ε is −0.36 + 6.7i along b and 0.36 + 6.9i at 32° from a."]}, "run_times": {"this_property": ["r²SCAN single point with independent-particle optics (12 atoms, 6×6×6 k-mesh, 112 empty bands): 29 min on 16 vCPUs (AMD EPYC)."]}}